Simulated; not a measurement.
{"formula": "BaMgZn3", "space_group": "P4_2/mmc", "property": "relaxed structure and formation energy", "method": {"name": "r²SCAN", "program": "dft", "known_error": "On alloys and other crystals with few anions or none in our tests, it missed measured formation enthalpies by 0.05 eV per atom and volumes by 1.5% on average. Its competing phases and elements may have used any of our builds. Put on one zero, their energies agreed within 0.13 meV per atom in nine of ten, but about one magnetic run in fifty ended in another state."}, "notes": ["A learned potential took the relaxation's first steps, and DFT finished it. No distortion of lower symmetry was looked for, except any that an order of spins or orbitals brings, so the crystal may be unstable against one.", "The hull is built from a list of measured and predicted phases of these elements, in the same method. Most of those were relaxed by a learned potential and then loosely by DFT, which in a few left the potential's cell as it was.", "The states at the Fermi level are averaged over about 0.1 eV.", "A label such as Zn1 counts that element's sites, in the structure's order.", "The formation energy is relative to bcc Ba, hcp Mg and hcp Zn.", "Our list of phases has no other structure of this formula, so none was compared."], "structure": {"cell": {"a": 4.56, "c": 11.427}, "sites": [["Ba", "2e", 0, 0, 0.25], ["Mg", "2c", 0, 0.5, 0], ["Zn", "2d", 0, 0.5, 0.5], ["Zn", "4h", 0.5, 0.5, 0.1289]], "relaxed_in": "r²SCAN", "before_relaxation": {"source": "a calculated one from the Alexandria database", "space_group": "P4_2/mmc", "cell": {"a": 4.517, "c": 11.978}, "sites": [["Ba", "2e", 0, 0, 0.25], ["Mg", "2c", 0, 0.5, 0], ["Zn", "2d", 0, 0.5, 0.5], ["Zn", "4h", 0.5, 0.5, 0.1337]]}}, "values": {"formation_energy_eV_per_atom": -0.149, "energy_above_hull_meV_per_atom": 64, "cohesive_energy_eV_per_atom": 1.78, "band_gap_eV": 0.0, "states_at_fermi_level_per_eV_per_atom": 0.61, "unenhanced_sommerfeld_coefficient_mJ_per_K2_per_mol_of_atoms": 1.44, "density_g_per_cm3": 5.0, "volume_Å3_per_atom": 23.76, "magnetic_order": "none", "dimensions_of_bonding": 3, "is_polar": false, "nearest_neighbours_Å": {"Mg–Zn": 2.71, "Zn–Zn": 2.71, "Ba–Zn": 3.51}, "neighbours": {"Ba": "12 Zn (8 at 3.51 and 4 at 3.65 Å) and 4 Mg at 3.65 Å", "Mg": "8 Zn (4 at 2.71 and 4 at 3.22 Å) and 4 Ba at 3.65 Å", "Zn1": "4 Zn at 2.71 Å, 4 Mg at 3.22 Å and 4 Ba at 3.65 Å", "Zn2": "2 Mg at 2.71 Å, 4 Zn (2 at 2.71, 1 at 2.77 and 1 at 2.95 Å) and 4 Ba at 3.51 Å"}, "lowest_mixture_of_other_formulas": [{"formula": "BaZn5", "space_group": "Cmcm", "share_of_atoms": 0.708, "formation_energy_eV_per_atom": -0.26, "structure_is_from": "the Materials Project"}, {"formula": "BaMg2", "space_group": "P6_3/mmc", "share_of_atoms": 0.231, "formation_energy_eV_per_atom": -0.097, "structure_is_from": "the Materials Project"}, {"formula": "BaMg9Zn2", "space_group": "I4_1/amd", "share_of_atoms": 0.061, "formation_energy_eV_per_atom": -0.113, "structure_is_from": "Alexandria"}], "energy_above_that_mixture_meV_per_atom": 64}, "notes_on_the_results": {"notes": ["The relaxed crystal is itself among the listed phases, one from Alexandria.", "No lower state came from starting with parallel spins. The first, coarse run had moments, which died in the relaxation."]}, "run_times": {"relaxation_and_ground_state": ["The learned potential PET-MAD, first guess at the structure, which DFT may not use (10 atoms): 10 s on 4 vCPUs (Intel Xeon).", "r²SCAN single point, 5 runs (10 atoms): from 11 s (128 k-points, light settings) to 22 s (384 k-points) on 4 vCPUs (AMD EPYC), summing to 96 s.", "r²SCAN relaxation, 2 runs (10 atoms, 192 k-points, spin-polarised, 5 steps): 17 to 18 s each on 16 vCPUs (AMD EPYC).", "r²SCAN single point with band energies (10 atoms, 196 k-points, bands at 93 k-points): 10 s on 16 vCPUs (AMD EPYC).", "Together these used 19 vCPU-minutes."]}}